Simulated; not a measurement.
{"formula": "Cu2GaSe2S", "space_group": "Cc", "property": "band gap", "method": {"name": "HSE06, without phonons or spin–orbit coupling", "program": "dft", "known_error": "In our tests HSE06 closed several narrow gaps, of up to 0.3 eV, and an optical one of 0.75 eV. A zero can also be false where the real crystal has a lower symmetry."}, "notes": ["The calculation keeps the crystal's symmetry, so it could miss a gap that needs orbitals or charges to order, or atoms to pair."], "structure": {"cell": {"a": 6.673, "b": 11.586, "c": 6.617, "beta": 108.75}, "sites": [["Cu", "4a", 0, 0.091, 0], ["Cu", "4a", 0.0303, 0.2489, 0.4824], ["Ga", "4a", 0.0191, 0.41, 0.0077], ["Se", "4a", 0.3854, 0.0872, 0.1186], ["Se", "4a", 0.3984, 0.4149, 0.1222], ["S", "4a", 0.388, 0.2499, 0.6233]], "relaxed_in": "r²SCAN", "starting_structure": "a calculated one from the Open Quantum Materials Database"}, "values": {"band_gap_eV": 0.0}, "ground_state": {"method": "r²SCAN", "program": "dft", "energy_above_hull_meV_per_atom": 2, "band_gap_eV": 0.0, "magnetic_order": "none"}, "run_times": {"this_property": ["HSE06 single point with band energies (12 atoms, 4×4×4 k-mesh, bands at 4 k-points): 3.0 min on 16 vCPUs (AMD EPYC).", "HSE06 single point (12 atoms, 4×4×4 k-mesh): 1.9 min on 16 vCPUs (AMD EPYC).", "Together these used 79 vCPU-minutes."]}}